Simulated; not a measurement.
{"formula": "BaAuSF", "space_group": "Cmme", "property": "point defect", "of": {"defect": "S vacancy"}, "method": {"name": "HSE06 supercell at one k-point, with the atoms held where r²SCAN left them after a search in PBEsol, and corrected for its size", "program": "VASP 6.6.1, with our DFT code for the band gap and the permittivities, and pydefect 0.10.1 for the correction", "known_error": "Seven anion vacancies' levels were 0.5 eV from measured ones on average."}, "notes": ["Charges from +2 to −2 were calculated, in a supercell of 48 atoms whose images lie 9.9 Å apart. There, at one mean-value k-point, away from Γ, VASP relaxed eleven defect structures with PBEsol, and then, with r²SCAN, the best at each charge that the defect held. A relaxation stops, often at its first step in the second functional, once it is predicted to gain under 4 meV more in the first or 8 meV in the second, and that gain is counted. One that runs out of steps may have up to 50 meV left. The size correction (after Kumagai and Oba) uses a static permittivity of 10.0 to 11.9 by axis.", "The remaining notes are on the crystal's structure and ground state.", "In our tests on compounds of Rh, Ir, Pd, Pt or Au with oxygen or a halogen, the gap in r²SCAN was typically 30 to 50% narrower than HSE06's, which may itself be too wide.", "With spin–orbit coupling a gap in r²SCAN is usually too narrow, so it needn't be nearer the real one than the gap without."], "caution": "Some of these results are doubtful; see the notes after them.", "values": {"host_band_gap_eV": 2.36, "stable_charges": [1, 0, -2], "transition_levels": [{"charges": "+1/0", "above_valence_band_eV": 0.02, "below_conduction_band_eV": 2.34}, {"charges": "0/-2", "above_valence_band_eV": 1.95, "below_conduction_band_eV": 0.41}]}, "structure": {"cell": {"a": 6.247, "b": 6.217, "c": 9.185}, "sites": [["Ba", "4g", 0, 0.25, 0.3389], ["Au", "4e", 0.25, 0.25, 0], ["S", "4g", 0, 0.25, 0.8078], ["F", "4b", 0.25, 0, 0.5]], "relaxed_in": "r²SCAN", "starting_structure": "a guess, made by putting other elements into another crystal's structure, and relaxing or resizing it with learned potentials"}, "ground_state": {"method": "r²SCAN", "program": "our DFT code", "energy_above_hull_meV_per_atom": 0, "magnetic_order": "none"}, "notes_on_the_results": {"notes": ["VASP then ran HSE06 on five of the defect's structures and on the perfect cell, with the atoms held. Those are the states that were stable in r²SCAN or might become so, and the hybrid hasn't tested any other charge. The valence-band top is the perfect cell's highest level, moved by r²SCAN's step from its k-point to the true top, and the gap of 2.4 eV is HSE06's by our DFT code. These values leave out spin–orbit coupling, which narrows the ground state's gap by 0.19 eV.", "As the Fermi level rises through the gap, the defect's charge goes from +1 to 0, then −2. (+1/0) lies 0.02 eV above the valence-band top and 2.34 eV below the conduction-band bottom. (0/−2) lies 1.95 eV above the valence-band top and 0.41 eV below the conduction-band bottom. It takes more than one electron at once (negative U), and there the charge −1 lies 0.16 eV higher.", "Counting from the valence-band top, the study from r²SCAN's energies, in the same gap, has (0/−2) at 1.80 eV.", "At a charge of +1, with one unpaired electron and 65% of the atoms' spin on six Au, its 2 nearest Au (at first 2.36 Å away) move about 0.1 Å inwards. At a charge of 0, its 2 nearest Au (at first 2.36 Å away) move about 0.25 Å inwards. At a charge of −2, its 2 nearest Au (at first 2.36 Å away) move about 0.6 Å inwards.", "The level (+1/0) lies so near the valence-band top that the charge +1 may not be stable."]}, "run_times": {"this_property": ["Our DFT code, HSE06 single point with band energies (8 atoms, 75 k-points, bands at 2 k-points): 29 s on 16 vCPUs (AMD EPYC).", "Our DFT code, r²SCAN single point with band energies (8 atoms, 128 k-points, bands at 4 k-points): 15 s on 4 vCPUs (Intel Xeon).", "Our DFT code, r²SCAN DFPT Γ-point phonons, permittivity and Born charges with their ground state (8 atoms, 72 k-points, further k-points of its own for the field's response): 55 s on 16 vCPUs (AMD EPYC).", "pydefect, finite-size charge corrections, 17 runs: 2 to 4 s each on 4 vCPUs, summing to 37 s.", "Its runs, timed or not, include those on the perfect crystal, and the semilocal search for the defect's structures."]}}